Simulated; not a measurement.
{"formula": "Cu3TaTe3Se", "space_group": "R3m", "property": "electronic permittivity and Born charges", "method": {"name": "HSE06 perturbation theory, with the ions held, on the structure from r²SCAN+rVV10", "program": "dft", "known_error": "In our tests of HSE06 on 19 crystals without moments, the electronic permittivity was typically 2% from the measured one, and at worst 35% too low."}, "notes": ["The indices and the reflectance, at normal incidence, hold well below the gap and above the vibrations, and the polarisability is by Clausius and Mossotti's relation. A single permittivity is a mean over directions, and the single index and the reflectance follow from the mean electronic permittivity. The principal indices are listed lowest first, and the birefringence is their spread.", "Tensors have x along a and y in the plane of a and b, and a Born tensor is that of the atom at its site's listed position, with a row for each direction of the field.", "The structure's stability wasn't tested in HSE06.", "The values leave out spin–orbit coupling.", "The remaining notes are on the crystal's structure and ground state.", "r²SCAN+rVV10 puts Cu's and Ag's filled d levels too high, so such a compound's gap is typically 0.6 to 1.1 eV too narrow, and can close."], "caution": "Some of these results are doubtful; see the notes after them.", "structure": {"cell": {"a": 8.21, "c": 10.213}, "sites": [["Cu", "9b", 0.1645, 0.8355, 0], ["Ta", "3a", 0, 0, 0.1674], ["Te", "9b", 0.1757, 0.8243, 0.2537], ["Se", "3a", 0, 0, 0.9283]], "relaxed_in": "r²SCAN+rVV10", "starting_structure": "a guess, made by putting other elements into another crystal's structure, and relaxing or resizing it with learned potentials"}, "values": {"electronic_permittivity": 7.51, "refractive_index": 2.74, "principal_refractive_indices": [2.679, 2.771, 2.771], "birefringence": 0.092, "reflectance_below_the_gap": 0.217, "electronic_polarisability_Å3_per_formula_unit": 32.5, "electronic_permittivity_tensor": [[7.68, 0, 0], [0, 7.68, 0], [0, 0, 7.18]], "born_charges_e": [{"site": "Cu", "mean": 0.23, "tensor": [[0.23, -0.02, 0.01], [-0.02, 0.21, -0.01], [-0.03, 0.02, 0.23]]}, {"site": "Ta", "mean": 1.57, "tensor": [[1.56, 0, 0], [0, 1.56, 0], [0, 0, 1.6]]}, {"site": "Te", "mean": -0.48, "tensor": [[-1.01, 0.62, -0.45], [0.62, -0.3, 0.26], [-0.4, 0.23, -0.14]]}, {"site": "Se", "mean": -0.81, "tensor": [[-0.27, 0, 0], [0, -0.27, 0], [0, 0, -1.89]]}]}, "ground_state": {"method": "r²SCAN+rVV10", "program": "dft", "energy_above_hull_meV_per_atom": 2, "magnetic_order": "none"}, "notes_on_the_results": {"notes": ["The DFT code puts the error of ε∞ from its k-points at 0.09, or 1.2% of its mean, which is within the 5% that we allow.", "Where the gap without exact exchange is narrow or closed, as it is here, HSE06's electronic permittivity can be far off."]}, "run_times": {"this_property": ["HSE06 single point (8 atoms, 3×3×3 k-mesh): 15 s on 16 vCPUs (Intel Xeon).", "HSE06 DFPT permittivity and Born charges with their ground state (8 atoms, 3×3×3 k-mesh, 8×8×8 k-mesh for the field's response in a reduced basis, 2×2×2 k-mesh for the exact exchange in that response): 12 min on 32 vCPUs (AMD EPYC).", "Together these used 6.4 vCPU-hours."]}}